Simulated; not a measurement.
{"material": "amorphous Lu₀.₉Si₀.₁O₁.₅₅ on Ge", "family": "amorphous insulators on silicon, germanium and other cubic channels", "design": {"channel": "Ge", "host": "Lu", "guest": "Si", "share": 0.1, "nitrogen": 0}, "what": "one cell of amorphous Lu₀.₉Si₀.₁O₁.₅₅", "formula": "Lu36O62Si4", "method": "Quenched from the melt with the learned potential PET-MAD, which also gave the vibrations, and relaxed with its cell in r²SCAN (our DFT code). The gap with vibrations is from one snapshot, so its difference from the gap at rest is noisy. A gap is at Γ. It passes over one filled level for every 20 anions, and up to as many empty ones that are spread over fewer than ten atoms. The optical permittivity is from r²SCAN in VASP.", "check_against_measurements": {"summary": "This method failed its check, against internal photoemission from one group on 12 channels and photoemission from seven groups on silicon. Between channels, a change in the insulator's conduction edge over the channel's valence edge was 0.68 eV off (root mean square), where 0.5 was allowed and predicting no change gives 0.70. A change of insulator was 0.69 eV off for electrons, against 0.64, and 0.87 for holes, against 0.92. Without silica, both were about twice as far off as predicting no change. Against internal photoemission, the conduction edges of insulators other than silica lay 0.5 eV too low on silicon, on average, and 0.5 eV too high on germanium. Barriers for holes were 0.7 eV too high on average, and Al₂O₃'s and HfO₂'s on silicon 0.9 to 2.3 eV too high. Nine of the alloy channels weren't compared, SiGe among them. The channel's gap, which the barrier for electrons subtracts, is unchecked, as are the density, the permittivity and the bonds.", "properties": {}}, "caveats": ["By our own rule, a cell is partly crystallised if its cations' strongest Bragg peak is over half a perfect crystal's. Glassy ones have 0.15 to 0.4 of it, and some lie between.", "The hybrid's gaps of these glasses can miss those of real films by about 2 eV either way. Silica's is 9.9 eV against a measured 8.9 (Afanas'ev and Stesmans, 2000)."], "quench_ps": 14.1, "partly_crystallised": false, "density_g_cm3": 8.711, "optical_permittivity_zz": 3.549, "gap_ev": {"r2scan": 3.985, "hse06": 5.163, "dielectric_dependent_pbe0": 6.196, "dielectric_dependent_pbe0_with_vibrations": 5.934}, "cations": {"Lu": {"anions_around": 6.25, "median_bond_angstrom": 2.244}, "Si": {"anions_around": 4.0, "median_bond_angstrom": 1.63}}, "largest_force_left_ev_angstrom": 0.036, "structure_from_learned_potential": {"lattice_angstrom": [[11.24, 0.0, 0.0], [0.0, 11.24, 0.0], [0.0, 0.0, 11.24]], "sites_fractional": [["Lu", 0.0412, 0.4524, 0.7798], ["O", 0.6124, 0.4897, 0.131], ["Lu", 0.6357, 0.8963, 0.6089], ["Si", 0.7599, 0.4197, 0.7052], ["Lu", 0.6326, 0.1702, 0.8103], ["O", 0.7655, 0.4705, 0.84], ["O", 0.1474, 0.7486, 0.4667], ["Lu", 0.4597, 0.1507, 0.0904], ["O", 0.5382, 0.7628, 0.2002], ["O", 0.45, 0.4332, 0.635], ["O", 0.3535, 0.5726, 0.1662], ["Lu", 0.3384, 0.7844, 0.1418], ["O", 0.5865, 0.0532, 0.9597], ["O", 0.4745, 0.1867, 0.7014], ["O", 0.315, 0.2351, 0.5566], ["Lu", 0.7543, 0.1007, 0.0818], ["Lu", 0.2495, 0.0418, 0.3006], ["Lu", 0.1436, 0.3066, 0.4958], ["Lu", 0.5071, 0.2891, 0.53], ["Lu", 0.6904, 0.6557, 0.8509], ["O", 0.9512, 0.571, 0.3285], ["Lu", 0.9966, 0.2828, 0.2281], ["O", 0.6988, 0.5166, 0.6183], ["O", 0.6705, 0.977, 0.2048], ["Lu", 0.8167, 0.5688, 0.1992], ["O", 0.1807, 0.4253, 0.6587], ["O", 0.235, 0.993, 0.4922], ["O", 0.3655, 0.3127, 0.1144], ["Si", 0.0866, 0.1483, 0.7481], ["Lu", 0.0495, 0.9701, 0.5204], ["O", 0.0303, 0.9349, 0.3247], ["Lu", 0.6582, 0.3433, 0.2847], ["Lu", 0.7019, 0.8161, 0.1076], ["Lu", 0.0344, 0.7373, 0.3091], ["O", 0.1919, 0.0472, 0.7568], ["Si", 0.5126, 0.9329, 0.9354], ["O", 0.3162, 0.1319, 0.9595], ["Lu", 0.3459, 0.0621, 0.6377], ["Lu", 0.7159, 0.3677, 0.0037], ["O", 0.7075, 0.2889, 0.6791], ["Lu", 0.0186, 0.9913, 0.1174], ["O", 0.5889, 0.7365, 0.7001], ["O", 0.6804, 0.2466, 0.4441], ["Lu", 0.1871, 0.5619, 0.0441], ["O", 0.7063, 0.5312, 0.3511], ["O", 0.8354, 0.3817, 0.1648], ["O", 0.0684, 0.1663, 0.085], ["O", 0.8679, 0.7008, 0.5533], ["Lu", 0.328, 0.8137, 0.4875], ["Lu", 0.2924, 0.3909, 0.2724], ["O", 0.7906, 0.6605, 0.0245], ["O", 0.5164, 0.5844, 0.8814], ["O", 0.5446, 0.3186, 0.9199], ["O", 0.4653, 0.9435, 0.5427], ["O", 0.8365, 0.9332, 0.015], ["Lu", 0.8524, 0.5247, 0.4785], ["O", 0.6781, 0.8908, 0.4317], ["O", 0.4809, 0.3963, 0.3559], ["O", 0.4619, 0.6787, 0.4357], ["Lu", 0.8828, 0.9544, 0.8234], ["Lu", 0.1958, 0.5896, 0.5647], ["O", 0.4238, 0.9252, 0.8189], ["O", 0.3422, 0.682, 0.6474], ["O", 0.0956, 0.707, 0.1336], ["O", 0.0603, 0.1661, 0.6041], ["O", 0.1775, 0.2295, 0.3223], ["O", 0.992, 0.8681, 0.6691], ["O", 0.8662, 0.7401, 0.7979], ["Lu", 0.5202, 0.5885, 0.2801], ["O", 0.9483, 0.3258, 0.424], ["Lu", 0.242, 0.957, 0.9368], ["Lu", 0.8243, 0.9589, 0.3335], ["O", 0.7775, 0.2109, 0.9319], ["Lu", 0.5285, 0.9292, 0.3222], ["O", 0.2058, 0.4727, 0.42], ["Lu", 0.2028, 0.2714, 0.0077], ["O", 0.5979, 0.8161, 0.935], ["O", 0.2849, 0.7412, 0.9573], ["O", 0.8848, 0.1093, 0.2187], ["Lu", 0.4548, 0.4571, 0.0106], ["O", 0.8509, 0.7811, 0.2325], ["O", 0.4243, 0.9305, 0.0491], ["Lu", 0.3347, 0.3382, 0.7452], ["O", 0.1367, 0.4066, 0.1441], ["O", 0.0445, 0.626, 0.6837], ["O", 0.8773, 0.0427, 0.4935], ["O", 0.7166, 0.0066, 0.7368], ["Si", 0.9441, 0.7313, 0.6705], ["O", 0.6305, 0.2334, 0.138], ["O", 0.206, 0.9514, 0.1311], ["Lu", 0.4112, 0.7234, 0.8178], ["O", 0.4279, 0.0906, 0.2704], ["O", 0.1329, 0.2693, 0.8171], ["Lu", 0.9692, 0.7306, 0.9808], ["O", 0.8976, 0.4084, 0.6541], ["O", 0.282, 0.4397, 0.9127], ["O", 0.0371, 0.5627, 0.9308], ["Lu", 0.5235, 0.5969, 0.5893], ["O", 0.0518, 0.901, 0.9407], ["O", 0.3417, 0.8653, 0.3115], ["Lu", 0.8453, 0.2169, 0.5417], ["O", 0.9602, 0.1149, 0.7994]]}, "structure_after_r2scan": {"lattice_angstrom": [[11.087, 0.225, -0.316], [0.225, 11.209, -0.28], [-0.316, -0.28, 11.376]], "sites_fractional": [["Lu", 0.0635, 0.45, 0.7785], ["O", 0.6151, 0.4969, 0.1313], ["Lu", 0.6495, 0.8671, 0.6029], ["Si", 0.7686, 0.4042, 0.714], ["Lu", 0.6298, 0.1606, 0.8032], ["O", 0.765, 0.455, 0.8496], ["O", 0.1408, 0.7584, 0.4739], ["Lu", 0.4586, 0.1426, 0.1011], ["O", 0.5418, 0.7614, 0.199], ["O", 0.4629, 0.4256, 0.6095], ["O", 0.3519, 0.5779, 0.1689], ["Lu", 0.3355, 0.7973, 0.1403], ["O", 0.5799, 0.0497, 0.9522], ["O", 0.463, 0.2036, 0.7003], ["O", 0.3302, 0.1974, 0.4972], ["Lu", 0.7515, 0.0938, 0.0804], ["Lu", 0.2635, 0.059, 0.3286], ["Lu", 0.1618, 0.3085, 0.4949], ["Lu", 0.5071, 0.2722, 0.5092], ["Lu", 0.686, 0.6402, 0.8497], ["O", 0.9514, 0.5821, 0.347], ["Lu", 0.9974, 0.2866, 0.2271], ["O", 0.7126, 0.5103, 0.6327], ["O", 0.6653, 0.9823, 0.1988], ["Lu", 0.8117, 0.5746, 0.2105], ["O", 0.205, 0.4284, 0.6628], ["O", 0.2338, 0.9848, 0.5013], ["O", 0.3686, 0.3153, 0.1146], ["Si", 0.0782, 0.1522, 0.7389], ["Lu", 0.056, 0.946, 0.5292], ["O", 0.0287, 0.9326, 0.3239], ["Lu", 0.6681, 0.3423, 0.2885], ["Lu", 0.697, 0.8138, 0.1047], ["Lu", 0.0349, 0.7407, 0.3046], ["O", 0.1806, 0.0436, 0.7566], ["Si", 0.5052, 0.929, 0.9343], ["O", 0.3106, 0.1286, 0.9682], ["Lu", 0.3433, 0.066, 0.6427], ["Lu", 0.7196, 0.3605, 0.0053], ["O", 0.7096, 0.2766, 0.6806], ["Lu", 0.0276, 0.9974, 0.1245], ["O", 0.5801, 0.723, 0.7071], ["O", 0.6903, 0.243, 0.4391], ["Lu", 0.1829, 0.5681, 0.0435], ["O", 0.7095, 0.5293, 0.3592], ["O", 0.8363, 0.387, 0.1671], ["O", 0.0604, 0.1728, 0.0806], ["O", 0.8106, 0.7202, 0.5662], ["Lu", 0.3377, 0.812, 0.4901], ["Lu", 0.2914, 0.398, 0.2696], ["O", 0.79, 0.6552, 0.0267], ["O", 0.4962, 0.5574, 0.8612], ["O", 0.5402, 0.3246, 0.9098], ["O", 0.4661, 0.936, 0.5682], ["O", 0.8344, 0.9218, 0.017], ["Lu", 0.8629, 0.5227, 0.4912], ["O", 0.6812, 0.9201, 0.4341], ["O", 0.4873, 0.4017, 0.3494], ["O", 0.4926, 0.6962, 0.4395], ["Lu", 0.8843, 0.9639, 0.823], ["Lu", 0.1824, 0.5934, 0.5632], ["O", 0.4061, 0.9215, 0.8222], ["O", 0.341, 0.6743, 0.6348], ["O", 0.0935, 0.7211, 0.1313], ["O", 0.0834, 0.1818, 0.6004], ["O", 0.177, 0.2415, 0.3115], ["O", 0.9828, 0.8553, 0.6762], ["O", 0.8531, 0.739, 0.8012], ["Lu", 0.5236, 0.5942, 0.2823], ["O", 0.9531, 0.3368, 0.4327], ["Lu", 0.2361, 0.9593, 0.9344], ["Lu", 0.8266, 0.9711, 0.3321], ["O", 0.7777, 0.1938, 0.9318], ["Lu", 0.5345, 0.928, 0.3175], ["O", 0.214, 0.4764, 0.4232], ["Lu", 0.1951, 0.2728, 0.0059], ["O", 0.5849, 0.8029, 0.9334], ["O", 0.2852, 0.7451, 0.9555], ["O", 0.8859, 0.1174, 0.2209], ["Lu", 0.4524, 0.4565, 0.025], ["O", 0.8433, 0.7801, 0.2397], ["O", 0.4298, 0.9333, 0.0532], ["Lu", 0.3963, 0.3808, 0.7671], ["O", 0.1321, 0.4184, 0.1404], ["O", 0.0043, 0.609, 0.6479], ["O", 0.8939, 0.0417, 0.4946], ["O", 0.7083, 0.9908, 0.7362], ["Si", 0.9145, 0.7296, 0.6708], ["O", 0.629, 0.2382, 0.1312], ["O", 0.2148, 0.9643, 0.139], ["Lu", 0.4056, 0.7187, 0.8112], ["O", 0.4375, 0.0964, 0.2803], ["O", 0.1055, 0.2673, 0.8282], ["Lu", 0.9577, 0.7415, 0.9814], ["O", 0.907, 0.3866, 0.6711], ["O", 0.2725, 0.4405, 0.9184], ["O", 0.0403, 0.581, 0.9142], ["Lu", 0.5344, 0.587, 0.5799], ["O", 0.0469, 0.9122, 0.9423], ["O", 0.346, 0.8692, 0.3184], ["Lu", 0.8613, 0.2163, 0.5483], ["O", 0.9413, 0.1138, 0.745]]}, "run_times": ["r²SCAN and HSE06 on the channel's crystal in our DFT code (8 atoms): 44 s on 16 vCPUs (Intel Xeon).", "melt, quench and vibrations of the glass with PET-MAD, 6 runs (102 atoms): 2,100 to 2,197 s each on 4 vCPUs (AMD EPYC).", "r²SCAN relaxation of the glass in our DFT code, 6 runs (102 atoms): 210 to 1,377 s each on 16 vCPUs (AMD EPYC, Intel Xeon).", "levels of the glass in our DFT code, once with HSE06 and twice with dielectric-dependent PBE0, 6 runs (102 atoms): 785 to 1,165 s each on 16 vCPUs (AMD EPYC, Intel Xeon).", "melt and quench of the insulator on the channel with PET-MAD, 10 runs (229 atoms): 571 to 1,456 s each on 16 vCPUs (AMD EPYC, Intel Xeon).", "r²SCAN relaxation of the stack in our DFT code, 10 runs (229 atoms): 419 to 1,132 s each on 16 vCPUs (Intel Xeon)."]}